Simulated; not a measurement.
{"material": "Ni₁₃In₉", "family": "alloyed compounds of solder joints and wire bonds", "design": {"compound": "Ni13In9", "pad_additive": "none", "pad_percent": 20, "solder_additive": "none", "solder_percent": 40}, "formula": "Ni13In9", "started_from": "a structure of the plain compound from a list of calculated crystals, which a learned potential may have relaxed", "space_group_of_that_start": "C2/m", "method": "r²SCAN, at 0 K, with the cell and atoms relaxed and without spin–orbit coupling", "check_against_measurements": {"summary": "For plain compounds the change of volume passed its check against diffraction, where differences between two missed by 1.6 percentage points (root mean square, 106 crystals), or 2.1 for those of Fe and Co (19). So did an additive's effect on it in alloys without Fe or Co, missing by 0.8 in 10 series. The heat was compared with calorimetry on 52 crystals, and on 11 additions, whose effects it missed by 3.7 kJ for each mole of atoms, against a bar of 2.5, and the energy above rivals is unchecked.", "properties": {"change of volume": {"bar": "missed, with an error in an additive's effect of 1.01 percentage points in alloys with Fe or Co, the only ones that missed, against a bar of 1 and 1.7 for predicting no change", "least_change_taken_as_resolved": "2.2 percentage points"}, "heat of reaction": {"bar": "missed, with an error in a change of 11 kJ for each mole of atoms, against a bar of 8 and 27 for predicting no change", "least_change_taken_as_resolved": "11.1 kJ/mol of atoms"}}}, "warnings": "The compound is in the lowest of the ordered structures that were tried, which isn't always the one that is known, and it may form only when hot or under pressure. Most measured compounds of Cu, Ni, Fe and Co give out more heat than is calculated, so a positive heat needn't mean that one doesn't form. The rivals are the elements and a list of binary compounds, calculated in the same way, with no solid solutions or ternary compounds. Phonons aren't tested.", "volume_change_on_forming_from_the_solid_elements_percent": -14.57, "heat_of_formation_kJ_per_mole_of_atoms": -12.18, "energy_above_its_rivals_kJ_per_mole_of_atoms": 5.38, "rivals_lowest_mixture_by_shares_of_the_atoms": {"Ni": 0.182, "NiIn": 0.818}, "largest_move_of_an_atom_on_relaxing_angstrom": 0.03, "largest_strain_of_the_cells_shape_percent": 0.1, "passes_the_test_of_stability": true, "test_of_stability": "On relaxing, no atom moves by over 0.6 Å and the cell's shape strains by at most 12%. The crystal also lies at most 5 kJ for each mole of atoms above its rivals, or, if the compound without additives already lies above its own rivals, at most 5 kJ more than that.", "volume_cubic_angstrom_per_atom": 14.491, "density_g_per_cm3": 9.357, "structure_before_relaxing": {"cell_angstrom": [[5.249, -4.2121, 0.0], [5.249, 4.2121, 0.0], [-5.2414, 0.0, 7.4155]], "symbols": ["In", "In", "In", "In", "In", "In", "In", "In", "In", "Ni", "Ni", "Ni", "Ni", "Ni", "Ni", "Ni", "Ni", "Ni", "Ni", "Ni", "Ni", "Ni"], "fractional_positions": [[0.82907, 0.24744, 0.8072], [0.17597, 0.17597, 0.61803], [0.28705, 0.28705, 0.33332], [0.24744, 0.82907, 0.8072], [0.71295, 0.71295, 0.66668], [0.5, 0.5, 0.0], [0.17093, 0.75256, 0.1928], [0.75256, 0.17093, 0.1928], [0.82403, 0.82403, 0.38197], [0.06191, 0.54636, 0.8436], [0.0, 0.5, 0.5], [0.54417, 0.54417, 0.32413], [0.54636, 0.06191, 0.8436], [0.45583, 0.45583, 0.67587], [0.73508, 0.26492, 0.5], [0.26065, 0.26065, 0.01965], [0.45364, 0.93809, 0.1564], [0.73935, 0.73935, 0.98035], [0.93809, 0.45364, 0.1564], [0.26492, 0.73508, 0.5], [0.0, 0.0, 0.0], [0.5, 0.0, 0.5]]}, "structure_after_relaxing": {"cell_angstrom": [[5.198, -4.1761, 0.0004], [5.198, 4.1761, 0.0004], [-5.1899, 0.0, 7.3427]], "symbols": ["In", "In", "In", "In", "In", "In", "In", "In", "In", "Ni", "Ni", "Ni", "Ni", "Ni", "Ni", "Ni", "Ni", "Ni", "Ni", "Ni", "Ni", "Ni"], "fractional_positions": [[0.82932, 0.25253, 0.80948], [0.17524, 0.17524, 0.61793], [0.29036, 0.29036, 0.33408], [0.25253, 0.82932, 0.80948], [0.70964, 0.70964, 0.66592], [0.5, 0.5, -0.0], [0.17068, 0.74747, 0.19052], [0.74747, 0.17068, 0.19052], [0.82476, 0.82476, 0.38207], [0.06309, 0.54717, 0.84072], [0.0, 0.5, 0.5], [0.54733, 0.54733, 0.32381], [0.54717, 0.06309, 0.84072], [0.45267, 0.45267, 0.67619], [0.73597, 0.26403, 0.5], [0.25969, 0.25969, 0.01946], [0.45283, 0.93691, 0.15928], [0.74031, 0.74031, 0.98054], [0.93691, 0.45283, 0.15928], [0.26403, 0.73597, 0.5], [0.0, -0.0, -0.0], [0.5, -0.0, 0.5]]}, "unused_percentage": "Where the design's additive is \"none\", nothing is added, and the percentage beside it has no effect.", "run_times": ["r²SCAN relaxation of the cell, 2 runs (22 atoms): 329 to 373 s each on 16 vCPUs (AMD EPYC).", "r²SCAN bands in the DFT code (22 atoms): 166 s on 16 vCPUs (Intel Xeon)."]}